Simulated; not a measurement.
{"formula": "CaMg2Ti2O7", "space_group": "Cmc2_1", "property": "electric field gradients and quadrupole couplings", "method": {"name": "r²SCAN", "program": "dft", "known_error": "In our tests on 74 crystals, 83 quadrupole couplings of various elements lay typically 10% from the measured ones, and within 25% four times in five, though small ones can be far off."}, "notes": ["The gradients are for atoms at rest. Vzz is the tensor's principal value of largest size. A coupling is the size of eQVzz/h, for the isotope's tabulated quadrupole moment Q (Stone, IAEA, INDC(NDS)-0833, 2021). A site's number counts its element's sites in the structure's order.", "The remaining notes are on the crystal's structure and ground state.", "In a wide-gap oxide of Ti, V, Nb, Ta, Mo or W, the gap in r²SCAN is typically 0 to 15% below the measured edge of absorption, by our tests."], "caution": "Some of these results are doubtful; see the notes after them.", "structure": {"cell": {"a": 17.934, "b": 5.277, "c": 5.393}, "sites": [["Ca", "4a", 0, 0.2367, 0], ["Mg", "8b", 0.1943, 0.2155, 0.114], ["Ti", "8b", 0.109, 0.2531, 0.5596], ["O", "4a", 0, 0.329, 0.5679], ["O", "8b", 0.0895, 0.0548, 0.2451], ["O", "8b", 0.1279, 0.4316, 0.8657], ["O", "8b", 0.2092, 0.1479, 0.4969]], "relaxed_in": "r²SCAN", "starting_structure": "a calculated one from the Open Quantum Materials Database"}, "values": {"sites": {"Ca": {"Vzz_1e21_V_per_m2": -2.43, "asymmetry": 0.95, "isotope": "43Ca", "quadrupole_coupling_size_MHz": 2.4, "highest_NQR_line_MHz": 0.465}, "Mg": {"Vzz_1e21_V_per_m2": -1.39, "asymmetry": 0.69, "isotope": "25Mg", "quadrupole_coupling_size_MHz": 6.69, "highest_NQR_line_MHz": 1.86}, "Ti": {"Vzz_1e21_V_per_m2": -2.02, "asymmetry": 0.47, "Vzz_axis": "towards a neighbouring O", "isotope": "49Ti", "quadrupole_coupling_size_MHz": 12.1, "highest_NQR_line_MHz": 2.53}, "O1": {"Vzz_1e21_V_per_m2": 1.73, "asymmetry": 0.24, "isotope": "17O", "quadrupole_coupling_size_MHz": 1.07, "highest_NQR_line_MHz": 0.317}, "O2": {"Vzz_1e21_V_per_m2": -2.76, "asymmetry": 0.74, "isotope": "17O", "quadrupole_coupling_size_MHz": 1.71, "highest_NQR_line_MHz": 0.471}, "O3": {"Vzz_1e21_V_per_m2": 1.13, "asymmetry": 0.65, "isotope": "17O", "quadrupole_coupling_size_MHz": 0.697, "highest_NQR_line_MHz": 0.195}, "O4": {"Vzz_1e21_V_per_m2": -1.51, "asymmetry": 0.42, "isotope": "17O", "quadrupole_coupling_size_MHz": 0.932, "highest_NQR_line_MHz": 0.271}}}, "ground_state": {"method": "r²SCAN", "program": "dft", "energy_above_hull_meV_per_atom": 51, "magnetic_order": "none"}, "notes_on_the_results": {"notes": ["Where the asymmetry is near 1, Vzz's sign and axis say little."]}, "run_times": {"this_property": ["r²SCAN single point with electric field gradients (24 atoms, 200 k-points): 12 s on 16 vCPUs (AMD EPYC)."]}}